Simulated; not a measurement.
{"formula": "Sc8Co2In", "space_group": "Imm2", "property": "plasma frequency and Fermi velocity", "method": {"name": "r²SCAN", "program": "The DFT code and BoltzTraP2 26.3.1", "known_error": "In our tests on 28 metals, its plasma frequencies missed the measured ones by 13% in the median and were mostly too high, most of all in the magnets Fe and FeSn, at 1.7 and 2.6 times the measured."}, "notes": ["BoltzTraP2 interpolated the bands from 100 irreducible k-points. The sums over the Fermi surface are at 300 K, without spin–orbit coupling. The plasma frequency is Drude's, unscreened. All electrons are taken to have one mean free path λ, which isn't calculated. Correlations that make electrons heavier are left out.", "These are the figures of the magnetic order that is given, and can change much with that order.", "The remaining notes are on the crystal's structure and ground state.", "r²SCAN puts the magnetic metals Cr, Fe and Co too low in energy beside many of their compounds, so one that has been made can seem unstable, most of all where that element is among its competing phases.", "r²SCAN can give a metal moments that are too large, or that the real one lacks, and can choose the wrong order."], "structure": {"cell": {"a": 4.899, "b": 14.779, "c": 6.338}, "sites": [["Sc", "2a", 0, 0, 0], ["Sc", "2b", 0, 0.5, 0.2422], ["Sc", "4d", 0, 0.1722, 0.6445], ["Sc", "4d", 0, 0.21, 0.1059], ["Sc", "4d", 0, 0.3893, 0.7824], ["Co", "4d", 0, 0.3292, 0.4056], ["In", "2a", 0, 0, 0.443]], "relaxed_in": "r²SCAN", "starting_structure": "a calculated one from the Alexandria database"}, "values": {"plasma_frequency_eV": 1.3, "rms_fermi_velocity_1e5_m_per_s": 1.62, "resistivity_times_mean_free_path_1e-16_ohm_m2": 48.9, "lowest_plasma_frequency_eV": 1.08, "highest_plasma_frequency_eV": 1.44, "resistivity_times_mean_free_path_along_best_axis_1e-16_ohm_m2": 37.4, "resistivity_times_mean_free_path_along_worst_axis_1e-16_ohm_m2": 74.1}, "ground_state": {"method": "r²SCAN", "program": "dft", "energy_above_hull_meV_per_atom": 60, "magnetic_order": "antiferromagnetic"}, "notes_on_the_results": {"notes": ["The plasma frequency is 1.44 eV along a, 1.36 along c and 1.08 along b, with a root mean square of 1.30. On their own k-mesh, these sums have 0.52 states per eV and atom at the Fermi level.", "The resistivity times λ is 37.4 × 10⁻¹⁶ Ω m² along a, 47.5 along c and 74.1 along b, with a harmonic mean of 48.9."]}, "run_times": {"this_property": ["r²SCAN single point with band energies, 3 runs (22 atoms, 216 k-points, spin-polarised): from 80 s (bands at 42 k-points) to 4.9 min (bands at 320 k-points) on 16 vCPUs (AMD EPYC), summing to 7.8 min.", "BoltzTraP2, band interpolation and Boltzmann transport, 2 runs (22 atoms, 24 bands): 5 s (42 irreducible k-points) and 6 s (100 irreducible k-points) on 4 vCPUs (AMD EPYC).", "Together these used 2.1 vCPU-hours."]}}